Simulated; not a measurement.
{"formula": "BaPd2SnSb", "space_group": "P4/nmm", "property": "plasma frequency and Fermi velocity", "method": {"name": "r²SCAN", "program": "The DFT code and BoltzTraP2 26.3.1", "known_error": "In our tests on 28 metals, its plasma frequencies missed the measured ones by 13% in the median and were mostly too high, most of all in the magnets Fe and FeSn, at 1.7 and 2.6 times the measured."}, "notes": ["BoltzTraP2 interpolated the bands from 1365 irreducible k-points. The sums over the Fermi surface are at 300 K, without spin–orbit coupling. The plasma frequency is Drude's, unscreened. All electrons are taken to have one mean free path λ, which isn't calculated. Correlations that make electrons heavier are left out."], "caution": "The crystal's structure or ground state is in some doubt; see the notes after the results.", "values": {"plasma_frequency_eV": 4.05, "rms_fermi_velocity_1e5_m_per_s": 5.41, "resistivity_times_mean_free_path_1e-16_ohm_m2": 18.5, "lowest_plasma_frequency_eV": 2.33, "highest_plasma_frequency_eV": 4.68, "resistivity_times_mean_free_path_along_best_axis_1e-16_ohm_m2": 13.8, "resistivity_times_mean_free_path_along_worst_axis_1e-16_ohm_m2": 56.0}, "structure": {"origin_choice": 2, "cell": {"a": 4.866, "c": 10.445}, "sites": [["Ba", "2c", 0.25, 0.25, 0.2508], ["Pd", "2a", 0.75, 0.25, 0], ["Pd", "2c", 0.25, 0.25, 0.6219], ["Sn", "2c", 0.25, 0.25, 0.8873], ["Sb", "2b", 0.75, 0.25, 0.5]], "relaxed_in": "r²SCAN", "starting_structure": "a calculated one from the Open Quantum Materials Database"}, "ground_state": {"method": "r²SCAN", "program": "dft", "energy_above_hull_meV_per_atom": 40, "magnetic_order": "none"}, "notes_on_the_results": {"notes": ["The plasma frequency is 4.68 eV in the ab plane and 2.33 along c, with a root mean square of 4.05. On their own k-mesh, these sums have 0.53 states per eV and atom at the Fermi level.", "The resistivity times λ is 13.8 × 10⁻¹⁶ Ω m² in the ab plane and 56.0 along c, with a harmonic mean of 18.5.", "The remaining notes are on the crystal's structure and ground state.", "The crystal lies 40 meV per atom above another structure of this formula, one from OQMD in space group P2_1/m."]}, "run_times": {"this_property": ["r²SCAN single point with band energies (10 atoms, 192 k-points, bands at 40 k-points): 32 s on 4 vCPUs (Intel Xeon).", "r²SCAN single point with band energies, 9 runs (10 atoms, 192 k-points): from 12 s (bands at 93 k-points) to 43 s (bands at 550 k-points) on 16 vCPUs (Intel Xeon), summing to 4.0 min.", "BoltzTraP2, band interpolation and Boltzmann transport, 5 runs (10 atoms): from 6 s (5 bands, 40 irreducible k-points) to 18 s (6 bands, 1,365 irreducible k-points) on 4 vCPUs (Intel Xeon), summing to 59 s.", "Together these used 70 vCPU-minutes."]}}